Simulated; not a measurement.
{"material": "amorphous SiO₂/largely crystalline HfO₂ with an oxide layer of 75% Al and 25% Lu", "family": "dipole layers between amorphous silica and largely crystalline hafnia", "design": {"dopant": "Al", "codopant": "Lu", "share": 25}, "added_cations_1e14_per_cm2": {"Al": 5.44, "Lu": 1.81}, "method": "Learned potentials made this structure. NEP89 quenched the two films, and PET-MAD relaxed them, and then, with every mass set to 25 u, melted the middle of the stack at 5000 K, held it at 3200 K for 4.5 ps, cooled it to 1400 K in 9 ps and then to 100 K, and relaxed it. r²SCAN at 500 eV (PAW, Γ point, dipole correction) then relaxed it for up to 12 steps, towards 0.12 eV/Å. Atoms tagged 0 stayed where the potentials put them, and those tagged 2 moved as one body. The undoped stacks' and crystalline oxides' values were calculated beforehand in the DFT code, with the same PAW files. A threshold shift is the vacuum step of a blank, which is the same stack with a layer of HfO₂, less this stack's.", "check_against_measurements": "This method missed its check: for six elements, differences between mean shifts were 0.32 V off, where 0.25 was allowed and predicting no change gives 0.44. That supports a large change's direction, and not its size. The other quantities are unchecked. Measured with Al alone, in other stacks: +40 mV for each 10¹⁴/cm² (Suarez-Segovia et al., IEEE Electron Device Letters), and +0.12 V for 0.56 nm of its oxide (Zheng et al., IEEE Transactions on Electron Devices, 2022). No measured shift was compared for Lu.", "limits": "There is no silicon channel, gate metal or fixed charge, and the layer was put at the interface by hand. The potentials have no explicit long-range electrostatics. PET-MAD's energies favour large dipoles more than r²SCAN's do, so it probably exaggerates differences between layers. The slab's free faces can set its gap. The melt's height is fixed by an assumed volume for each oxide, which the added thickness mostly repeats.", "note": "This is one small glass. Its step scatters from glass to glass by 0.6 to 1.2 V, depending on the layer, so only the mean of many is a prediction. A state's shares are as the DFT code divides it among the atoms, and another division would give other shares.", "zero_of_the_shifts": "The blank only adds HfO₂ to HfO₂, which should shift nothing, yet its vacuum step lies 0.26 ± 0.05 V from that of the stack with no layer, for an unknown cause. So the zero of these shifts is unsure by about that much, and those from the blank were mostly more negative than the measured ones. This layer's mean shift is negative from the blank and positive from the stack with no layer, so the calculation doesn't show which way it moves a threshold.", "threshold_shift_of_all_cells_V": {"mean": -0.041, "standard_error": 0.077, "cells": 127, "mean_from_the_stack_with_no_layer": 0.223}, "r2SCAN": {"vacuum_step_hafnia_less_silica_eV": -2.26, "slab_gap_eV": 4.081, "highest_filled_state_shares": {"O": 0.95, "Si": 0.01, "Hf": 0.02, "Al": 0.01, "Lu": 0.01}, "lowest_empty_state_shares": {"O": 0.4, "Si": 0.0, "Hf": 0.6, "Al": 0.0, "Lu": 0.0}, "threshold_shift_V": 1.244, "largest_force_left_eV_per_angstrom": 0.066, "dopants": {"Al": {"effective_coordination_number": 4.09, "oxygen_bond_angstrom": 1.793, "share_of_its_oxygens_on_Si": 0.27, "share_of_its_oxygens_on_Hf": 0.64}, "Lu": {"effective_coordination_number": 5.16, "oxygen_bond_angstrom": 2.255, "share_of_its_oxygens_on_Si": 0.27, "share_of_its_oxygens_on_Hf": 0.55}}, "Si_O_Si_bridges": 43, "oxygens_on_one_Si": 10, "O_O_bonds": 0}, "structure_from_the_learned_potentials": {"cell_angstrom": [10.5, 10.5, 29.0], "elements": "O Si O O O Si Si Si Si O O Si O O O O Si O O O O O O Si O Si O O O O O Si O O O O Si O O Si O O Si O Si Si O O O Si Si Si Si O Si Si O Si O O O Si Si O O O O O O O O O O Hf O O O Hf Hf Hf O O O Hf O O O O Hf Hf Hf Hf O Hf Hf O O O O O Hf Hf O O O Hf Hf Hf O O O O O O O Hf O O O O O O O Hf O O Hf Hf Hf O O Hf O O O O Hf O O O O O O Hf O O O Al Al O O Lu O O O Al O Lu O Al O O Al Al", "tags": "10011101111111000001100011010111011110101011100001010001110100000111000122221112212121111111212211222121222122221112111221121212211122112211221211111111111111111111", "positions_angstrom": [[4.148, 10.293, 12.084], [4.524, 10.298, 6.049], [1.972, 4.996, 6.595], [3.112, 10.495, 9.823], [1.159, 5.734, 12.802], [3.918, 2.905, 11.959], [3.104, 3.962, 7.166], [8.434, 7.084, 15.093], [6.48, 7.996, 10.385], [0.927, 7.74, 10.933], [7.732, 6.334, 13.817], [1.58, 7.219, 12.35], [4.731, 3.305, 10.619], [6.796, 0.595, 11.69], [4.598, 0.019, 7.687], [3.506, 0.895, 5.386], [0.924, 6.164, 7.061], [7.426, 4.479, 6.442], [9.435, 8.549, 8.759], [0.874, 3.418, 14.019], [7.777, 8.753, 10.944], [1.912, 10.171, 6.991], [0.801, 6.593, 8.63], [9.848, 1.529, 6.394], [9.974, 6.589, 15.147], [7.105, 5.118, 12.927], [3.828, 8.836, 5.825], [4.936, 9.131, 16.034], [4.62, 3.964, 6.498], [2.72, 1.946, 11.503], [5.624, 1.015, 16.693], [10.387, 7.433, 9.658], [3.237, 8.404, 8.344], [4.974, 2.096, 12.911], [5.463, 5.399, 12.924], [6.986, 6.701, 9.503], [2.79, 0.346, 11.363], [7.57, 10.186, 7.643], [8.559, 3.491, 16.032], [2.565, 8.672, 6.869], [5.809, 10.217, 13.933], [9.697, 3.078, 6.8], [5.477, 0.554, 12.632], [5.697, 7.63, 11.752], [4.66, 6.421, 11.939], [2.15, 1.126, 6.269], [9.974, 0.565, 7.707], [9.91, 5.659, 6.677], [6.497, 2.114, 7.03], [4.679, 4.498, 9.547], [7.138, 0.727, 6.459], [8.169, 10.276, 11.348], [8.919, 4.444, 7.148], [8.658, 4.427, 8.767], [4.135, 9.626, 8.972], [8.096, 5.532, 9.922], [5.48, 8.993, 9.594], [1.935, 4.545, 13.651], [6.092, 4.233, 8.645], [1.43, 10.311, 11.917], [2.488, 2.455, 7.165], [8.942, 10.105, 8.525], [6.124, 3.7, 7.101], [1.508, 7.546, 6.387], [8.492, 1.073, 5.614], [7.56, 4.947, 11.35], [8.765, 0.358, 9.949], [9.387, 6.394, 10.344], [3.309, 4.565, 8.631], [6.03, 0.002, 5.513], [0.724, 1.404, 5.537], [4.474, 5.838, 10.439], [3.543, 2.604, 21.796], [5.293, 3.72, 22.077], [0.046, 5.13, 21.595], [5.286, 5.091, 23.546], [1.671, 6.556, 19.743], [6.905, 10.486, 19.484], [7.114, 4.927, 19.509], [7.046, 1.137, 23.187], [7.044, 10.38, 21.605], [3.422, 1.49, 17.743], [1.792, 10.341, 23.559], [5.126, 2.702, 17.832], [7.04, 7.854, 21.788], [5.48, 9.158, 19.93], [1.771, 9.314, 20.01], [9.247, 10.261, 12.519], [0.012, 0.173, 19.467], [1.895, 8.062, 18.405], [0.034, 5.434, 19.53], [3.317, 0.425, 19.535], [3.531, 5.131, 21.595], [9.232, 2.971, 17.797], [8.797, 3.719, 22.08], [8.79, 5.094, 23.547], [0.623, 9.79, 17.724], [3.789, 4.336, 17.668], [8.798, 10.341, 23.557], [5.294, 10.342, 23.56], [5.291, 8.972, 22.087], [3.32, 5.171, 19.491], [3.54, 10.38, 21.603], [5.474, 3.674, 15.882], [0.046, 2.604, 21.798], [3.537, 6.382, 23.181], [1.794, 3.721, 22.084], [6.863, 10.147, 15.538], [0.045, 10.382, 21.599], [0.039, 7.856, 21.791], [5.297, 2.284, 23.606], [1.786, 7.534, 23.61], [8.691, 6.327, 19.787], [7.695, 1.385, 15.036], [4.645, 6.674, 16.163], [3.545, 1.135, 23.187], [0.061, 1.799, 16.73], [6.485, 6.659, 18.701], [10.357, 7.212, 18.082], [1.796, 2.284, 23.614], [5.291, 7.532, 23.609], [7.027, 9.269, 17.76], [8.763, 9.219, 19.857], [7.038, 6.384, 23.176], [8.809, 1.19, 18.903], [7.036, 5.13, 21.591], [5.186, 7.924, 17.729], [8.791, 8.972, 22.083], [0.045, 1.133, 23.187], [5.348, 1.316, 19.47], [7.092, 3.399, 18.167], [8.348, 7.688, 18.362], [7.047, 2.605, 21.793], [8.787, 7.534, 23.608], [0.009, 4.708, 17.595], [1.718, 4.067, 19.948], [1.789, 8.972, 22.084], [3.539, 7.855, 21.797], [8.994, 3.872, 19.82], [5.194, 4.158, 19.894], [1.79, 5.092, 23.557], [8.795, 2.285, 23.614], [1.852, 7.226, 16.513], [0.039, 6.386, 23.18], [0.182, 0.245, 14.668], [2.568, 10.184, 15.716], [1.258, 8.299, 13.537], [7.019, 3.067, 15.195], [0.947, 0.267, 16.248], [7.922, 6.759, 16.623], [3.568, 9.448, 18.094], [3.146, 8.046, 15.025], [8.149, 8.694, 15.021], [7.427, 3.72, 13.634], [3.174, 4.14, 12.649], [4.183, 4.974, 16.01], [3.283, 7.13, 12.542], [9.802, 2.231, 14.677], [3.73, 7.005, 18.712], [0.328, 6.242, 16.581], [2.762, 5.134, 14.951], [1.566, 1.329, 19.677], [4.009, 0.108, 16.67], [0.334, 9.855, 13.16]]}, "structure_after_r2SCAN": {"cell_angstrom": [10.5, 10.5, 29.0], "elements": "O Si O O O Si Si Si Si O O Si O O O O Si O O O O O O Si O Si O O O O O Si O O O O Si O O Si O O Si O Si Si O O O Si Si Si Si O Si Si O Si O O O Si Si O O O O O O O O O O Hf O O O Hf Hf Hf O O O Hf O O O O Hf Hf Hf Hf O Hf Hf O O O O O Hf Hf O O O Hf Hf Hf O O O O O O O Hf O O O O O O O Hf O O Hf Hf Hf O O Hf O O O O Hf O O O O O O Hf O O O Al Al O O Lu O O O Al O Lu O Al O O Al Al", "tags": "10011101111111000001100011010111011110101011100001010001110100000111000122221112212121111111212211222121222122221112111221121212211122112211221211111111111111111111", "positions_angstrom": [[3.974, 10.248, 12.08], [4.524, 10.298, 6.049], [1.972, 4.996, 6.595], [3.082, 10.508, 9.771], [1.072, 5.705, 12.723], [3.831, 2.871, 11.907], [3.104, 3.962, 7.166], [8.345, 7.02, 14.99], [6.453, 7.977, 10.392], [0.891, 7.743, 10.896], [7.657, 6.259, 13.723], [1.515, 7.187, 12.294], [4.696, 3.285, 10.606], [6.641, 0.548, 11.599], [4.598, 0.019, 7.687], [3.506, 0.895, 5.386], [0.924, 6.164, 7.061], [7.426, 4.479, 6.442], [9.435, 8.549, 8.759], [0.73, 3.355, 13.878], [7.748, 8.736, 10.957], [1.912, 10.171, 6.991], [0.801, 6.593, 8.63], [9.848, 1.529, 6.394], [9.887, 6.543, 15.032], [7.023, 5.04, 12.856], [3.828, 8.836, 5.825], [4.824, 9.051, 15.937], [4.62, 3.964, 6.498], [2.629, 1.937, 11.42], [5.505, 0.909, 16.648], [10.356, 7.421, 9.633], [3.237, 8.404, 8.344], [4.85, 2.035, 12.878], [5.386, 5.338, 12.881], [6.959, 6.699, 9.496], [2.668, 0.338, 11.288], [7.57, 10.186, 7.643], [8.442, 3.435, 15.914], [2.565, 8.672, 6.869], [5.713, 10.138, 13.846], [9.697, 3.078, 6.8], [5.338, 0.494, 12.571], [5.662, 7.601, 11.757], [4.615, 6.397, 11.915], [2.15, 1.126, 6.269], [9.974, 0.565, 7.707], [9.91, 5.659, 6.677], [6.497, 2.114, 7.03], [4.674, 4.485, 9.537], [7.138, 0.727, 6.459], [8.061, 10.286, 11.315], [8.919, 4.444, 7.148], [8.658, 4.427, 8.767], [4.135, 9.626, 8.972], [8.069, 5.523, 9.898], [5.46, 8.992, 9.622], [1.808, 4.483, 13.56], [6.092, 4.233, 8.645], [1.275, 10.318, 11.782], [2.488, 2.455, 7.165], [8.942, 10.105, 8.525], [6.124, 3.7, 7.101], [1.508, 7.546, 6.387], [8.492, 1.073, 5.614], [7.508, 4.902, 11.296], [8.708, 0.357, 9.939], [9.356, 6.389, 10.33], [3.309, 4.565, 8.631], [6.03, 0.002, 5.513], [0.724, 1.404, 5.537], [4.453, 5.829, 10.416], [3.393, 2.494, 21.655], [5.143, 3.61, 21.936], [-0.103, 5.02, 21.455], [5.137, 4.981, 23.405], [1.531, 6.456, 19.628], [6.757, 10.406, 19.344], [6.974, 4.825, 19.367], [6.896, 1.027, 23.046], [6.894, 10.271, 21.464], [3.27, 1.399, 17.629], [1.642, 10.231, 23.418], [4.976, 2.617, 17.733], [6.891, 7.744, 21.647], [5.354, 9.045, 19.79], [1.616, 9.219, 19.88], [9.122, 10.345, 12.512], [-0.144, 0.064, 19.327], [1.767, 7.961, 18.287], [-0.102, 5.337, 19.398], [3.153, 0.335, 19.41], [3.382, 5.021, 21.455], [9.108, 2.879, 17.657], [8.647, 3.609, 21.939], [8.64, 4.984, 23.406], [0.501, 9.706, 17.592], [3.636, 4.239, 17.549], [8.649, 10.232, 23.416], [5.144, 10.232, 23.419], [5.141, 8.862, 21.946], [3.173, 5.078, 19.361], [3.39, 10.27, 21.462], [5.328, 3.579, 15.777], [-0.104, 2.494, 21.657], [3.387, 6.272, 23.04], [1.644, 3.612, 21.943], [6.745, 10.057, 15.46], [-0.105, 10.272, 21.458], [-0.11, 7.746, 21.65], [5.147, 2.174, 23.466], [1.636, 7.425, 23.47], [8.549, 6.215, 19.655], [7.551, 1.309, 14.993], [4.51, 6.575, 16.059], [3.395, 1.025, 23.046], [-0.079, 1.709, 16.619], [6.352, 6.555, 18.571], [10.231, 7.123, 17.962], [1.646, 2.174, 23.473], [5.142, 7.422, 23.468], [6.909, 9.174, 17.638], [8.625, 9.117, 19.737], [6.889, 6.275, 23.035], [8.649, 1.08, 18.77], [6.886, 5.02, 21.451], [5.054, 7.825, 17.622], [8.642, 8.862, 21.942], [-0.104, 1.023, 23.046], [5.184, 1.219, 19.382], [6.943, 3.296, 18.034], [8.22, 7.588, 18.243], [6.898, 2.495, 21.652], [8.637, 7.424, 23.467], [-0.105, 4.624, 17.463], [1.574, 3.97, 19.813], [1.64, 8.862, 21.943], [3.389, 7.745, 21.656], [8.856, 3.764, 19.683], [5.049, 4.051, 19.757], [1.64, 4.982, 23.417], [8.645, 2.175, 23.473], [1.736, 7.159, 16.398], [-0.11, 6.276, 23.04], [0.111, 0.208, 14.563], [2.462, 10.111, 15.611], [1.177, 8.29, 13.453], [6.887, 2.996, 15.111], [0.85, 0.208, 16.141], [7.82, 6.668, 16.507], [3.434, 9.354, 17.982], [3.049, 7.992, 14.913], [8.053, 8.625, 14.922], [7.32, 3.628, 13.548], [3.074, 4.102, 12.59], [4.038, 4.881, 15.904], [3.218, 7.086, 12.514], [9.647, 2.146, 14.508], [3.594, 6.905, 18.597], [0.225, 6.158, 16.461], [2.593, 5.032, 14.891], [1.397, 1.231, 19.562], [3.89, 0.019, 16.576], [0.231, 9.834, 13.056]]}, "run_times": ["melt and quench of 2 cells with the learned potential PET-MAD, 64 runs (164 atoms): 2,126 to 6,002 s each on 4 vCPUs (AMD EPYC, Intel Xeon).", "r²SCAN relaxation, 128 runs (164 atoms): 113 to 1,000 s each on 16 vCPUs (AMD EPYC, Intel Xeon).", "HSE06 single point, 4 runs (164 atoms): 379 to 558 s each on 16 vCPUs (AMD EPYC)."]}